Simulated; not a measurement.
{"title": "Selective deposition: the packing of a layer of Et₂S [diethyl sulfide] on amorphous HfO₂ with 6.7 OH per nm²", "series": [{"series": "Selective deposition: a layer of Et₂S [diethyl sulfide] on each surface", "what_changes": "the surface"}, {"series": "Selective deposition: a layer of each inhibitor on amorphous HfO₂ with 6.7 OH per nm²", "what_changes": "the inhibitor"}], "layer": "a layer of whole Et₂S molecules", "equation": "Et₂S → Et₂S*", "notation": "A star marks what is bound to the surface.", "method": {"slab": "The slab was cut from a glass that the learned potential PET-MAD-S 1.6 quenched from the melt, and that r²SCAN+rVV10 relaxed to zero stress. Its lower part is held, and carries three split water molecules. That potential placed the water, and annealed the slab, and r²SCAN+rVV10 then chose among several forms. For this record DFT relaxed all but the 49 held atoms of the slab's 105 (Hf₂₈H₁₄O₆₃), in a periodic cell of 11.05 by 10.82 Å at 92° (1.19 nm²) that is 30 Å high.", "dft": "Plane-wave PAW DFT, with a cutoff of 540 eV (around which the plane waves fade out), the Γ point alone, Gaussian smearing of 0.01 eV and a dipole correction. Each gas is one molecule in a box, at the same cutoff. Structures were converged on r²SCAN+rVV10's own forces, nearly always to 0.04 eV/Å, and to 0.1 unless a doubt says otherwise, by our optimiser, in which a learned potential only chooses the next point. Each energy is then a single point with a search for lower electronic states, magnetic ones included. The values in HSE06-D3(BJ), optB88-vdW, rev-vdW-DF2 and ωB97M-V are such single points on r²SCAN+rVV10's structures, and not those methods' own minima or saddles.", "form": "Its form is the adsorbed molecule's, with no further reaction.", "search": "Molecules were added one at a time, from 381 starts in all, which the potential PET-MAD (PET-MAD-S 1.6, learned from r²SCAN without spin), with D3(BJ) added, relaxed and ranked. The molecules could change their sites, and evenly spaced starts were tried too. The best were also annealed from 450 K with a second learned potential. At each listed coverage DFT took a few steps from the best few of each search, and relaxed the lowest. A lower packing may exist."}, "known_errors": ["This method's transition states missed our check against measurements: r²SCAN+rVV10 put 18 of 19, mostly of small molecules on silicon and metals, lower against the gas than experiments do, and was off by 0.38 eV on average (76% of their mean size, or 3.7 decades in a rate at 250 °C), and rev-vdW-DF2 by 0.30 eV (59%). A second check judged r²SCAN+rVV10's mean errors by pass marks that we fixed beforehand. Its measurements are mostly of small molecules, and its desorptions mostly of weakly bound ones, near 200 K. The 55 free-energy barriers to desorption from metals were 22% off, mostly too high, which passes, but is no better than guessing one value for all (rev-vdW-DF2 was 30% off, mostly too low, and misses). Without Au and Ag r²SCAN+rVV10's error is 32%, which would miss. The 31 on bare oxides and graphite were 18% off, which passes (rev-vdW-DF2 was 29% off, and misses). The 20 prefactors of desorption were 1.5 decades off, mostly too high, which only just passes, but is no better than guessing one value for all. The 16 free-energy barriers to a first reaction on metals were 26% off, mostly too low, which misses (rev-vdW-DF2 was 26% off, mostly too low, and misses). The 14 free-energy barriers to a layer's decomposition on metals were 51% off, mostly too high, which misses, and is no better than guessing one value for all (rev-vdW-DF2 was 50% off, and misses). The worst was four times too high, in a perfect layer that left its fragments no free site, and 3 more layers gave no value. The 10 chances that a precursor reacts at a collision were 4.2 decades off, too high in 8, which misses, and is no better than guessing one value for all (rev-vdW-DF2 was 4.0 decades off, too high in 8, and misses). About half of those references are our estimates from the dose that saturates a face, whereas the calculation is for its best site. The 12 chances that H₂ or CH₄ reacts at a collision with a metal were 1.6 decades off, too high in 12, which passes (rev-vdW-DF2 was 1.0 decades off, too high in 10, and passes). The 43 full layers' densities were 27% off, which misses. On metals the outcome was right for 42 of 43 molecules that react on heating, and 18 of 27 that leave whole, which misses. Another 5 of its slowest cases hadn't ended. No rate was checked for a precursor of Mo, Ru or Hf, on a native oxide, or for any precursor on a layer.", "Of 30 random early layers that were searched again, twice as hard and from another seed, 28 (nine on conductors) were compared in r²SCAN+rVV10, as the other two had since been given another form. The full layer's count changed in 10 (36%), by one molecule in seven and by two in three, so its density is rough. At the same coverage the mean energy of adding moved by 0.05 eV on average (4% of its mean size), either way. The first molecule's moved by over 0.1 eV in five, and by 0.69 eV (32%) at most.", "This is one patch of 1.2 nm² of one glass, whose sites differ from each other and from other patches'.", "Every molecule takes one form, that of the first on the clean face, and counts only if it lies about as close to the face as that. Later reactions, such as further bonds to the face or cross-links, are left out, as are the barriers to adding each molecule. The cell holds a whole number of molecules, so the density comes in steps of 0.84 per nm². A real layer has disorder and gaps that so small a cell can't show.", "Energies are electronic ones, extrapolated to no smearing, with no zero-point, thermal or entropy terms and no spin–orbit coupling. They hold for this slab and coverage, and the slab's size wasn't varied for this case.", "These are calculated steps on ideal slabs, and no forecast of whether or where a film grows, even where the methods agree. A rule that we built on such steps called 22 of 50 published cases of selective deposition rightly (44%), where always saying “no selectivity” gets 25."], "coverages": {"about": "An energy of adding is the equation's, for each molecule that was added since the row before, and is negative where that is favourable. Heights are those of each molecule's top atom above the clean face's four highest heavy atoms. The hidden share and the widest opening (a circle's diameter) are of the molecules' van der Waals spheres, seen from straight above. The spacing is the mean distance to the nearest molecule's foot. Charges are Bader's, for each molecule's largest fragment. All but the energies are r²SCAN+rVV10's.", "in_order": [{"molecules": 0, "per_nm2": 0.0, "protons_on_the_face": {"O–H": 8}, "dipole_e_Å": 0.45, "levels_from_the_vacuum_eV": {"highest_filled": -5.68, "lowest_empty": -1.4}}, {"molecules": 1, "per_nm2": 0.8, "energy_of_adding_eV": {"r²SCAN+rVV10": -1.21, "rev-vdW-DF2": -1.03, "optB88-vdW": -1.27, "HSE06-D3(BJ)": -1.36, "ωB97M-V": -1.28}, "bonds_to_the_face": {"S–Hf": {"for_each_molecule": 1.0, "mean_Å": 2.89}}, "heights_Å": [1.8], "spacing_Å": 10.8, "hidden_share": 0.28, "widest_opening_Å": 7.8, "charge_e": 0.05, "protons_on_the_face": {"O–H": 8}, "dipole_e_Å": 0.65, "levels_from_the_vacuum_eV": {"highest_filled": -5.41, "lowest_empty": -1.1}}, {"molecules": 2, "per_nm2": 1.7, "bonds_to_the_face": {"S–Hf": {"for_each_molecule": 1.0, "mean_Å": 2.94}}, "heights_Å": [2.3, 3.7], "spacing_Å": 4.4, "hidden_share": 0.5, "widest_opening_Å": 5.6, "charge_e": 0.04, "protons_on_the_face": {"O–H": 8}, "dipole_e_Å": 0.88, "levels_from_the_vacuum_eV": {"highest_filled": -5.04, "lowest_empty": -0.76}}, {"molecules": 3, "per_nm2": 2.5, "is": "the full layer", "bonds_to_the_face": {"S–Hf": {"for_each_molecule": 1.0, "mean_Å": 2.96}}, "heights_Å": [2.2, 3.7, 3.8], "spacing_Å": 3.8, "hidden_share": 0.76, "widest_opening_Å": 3.6, "charge_e": 0.04, "protons_on_the_face": {"O–H": 8}, "dipole_e_Å": 1.07, "levels_from_the_vacuum_eV": {"highest_filled": -4.73, "lowest_empty": -0.57}}]}, "full_layer": {"criterion": "By our own criterion the layer is full once further molecules would each gain over 0.5 eV less than the first, on average. That is the least limit that we use.", "molecules": 3, "per_nm2": 2.5, "beyond": "The search found no structure in which one more molecule kept this form on the face.", "count_by_each_method_among_the_listed_coverages": {"r²SCAN+rVV10": 3, "rev-vdW-DF2": 3, "optB88-vdW": 3, "HSE06-D3(BJ)": 1, "ωB97M-V": 1}}, "values": [{"quantity": "the energy of adding the first molecule", "eV": {"r²SCAN+rVV10": -1.21, "rev-vdW-DF2": -1.03, "optB88-vdW": -1.27, "HSE06-D3(BJ)": -1.36, "ωB97M-V": -1.28}, "agreement": "The slab's 5 methods with dispersion agree on the sign, and span 0.33 eV, or 27% of r²SCAN+rVV10's value."}, {"quantity": "the mean energy of adding a molecule, up to the full layer", "eV": {"r²SCAN+rVV10": -0.9, "rev-vdW-DF2": -0.76, "optB88-vdW": -0.99, "HSE06-D3(BJ)": -1.0, "ωB97M-V": -0.95}, "agreement": "The slab's 5 methods with dispersion agree on the sign, and span 0.24 eV, or 27% of r²SCAN+rVV10's value."}], "desorption": {"about": "Rates are by transition-state theory, from each named method's energies on r²SCAN+rVV10's structures, with a value for each temperature. The spread is the range of the methods' logarithms. rev-vdW-DF2 and optB88-vdW are close kin, so their agreement shows little. Gases are ideal, with their translation, rigid rotation, symmetry number and spin. Calculated vibrations are r²SCAN+rVV10's harmonic ones, of the whole molecule and of the surface's light atoms that it engages. A small imaginary one counts as real, and any under 50 cm⁻¹ is raised to that. Every site is taken to cover 0.2 nm², to match the calculated one, to ignore its neighbours and to trap each molecule that strikes it while it's empty. Desorption follows from that by detailed balance. “At once” marks a constant over kT/h, about 10¹³ s⁻¹, where this theory fails and no spread is given. Tunnelling, other conformers and a weakly bound molecule's free gliding are left out, so the spread isn't the whole error. These are single steps on an ideal face, and not rates of growth. The rates below, of a molecule alone and from the full layer, both take the vibrations of a lone molecule on the clean face.", "celsius": [150, 250, 350, 450], "log10_per_second_alone": {"r²SCAN+rVV10": [3.8, 6.4, 8.0, 9.2], "rev-vdW-DF2": [5.9, 8.0, 9.4, 10.4], "optB88-vdW": [3.1, 5.8, 7.5, 8.8], "HSE06-D3(BJ)": [2.0, 4.8, 6.7, 8.1], "ωB97M-V": [2.9, 5.6, 7.4, 8.7], "spread": [3.9, 3.2, 2.7, 2.3]}}, "structure": {"about": "The full layer as r²SCAN+rVV10 relaxed it, in Å, without the hydrogens on carbon. The vacuum lies along +z.", "cell_in_the_plane": [[11.05, 0.0], [-0.3, 10.82]], "molecules": ["C 10.09 -0.62 18.70; C 8.75 0.08 18.85; S 8.47 1.45 17.69; C 10.05 2.34 17.74; C 10.36 2.87 19.12", "C 4.87 -1.83 20.68; C 4.79 -1.30 19.26; S 5.14 0.47 19.09; C 3.83 1.26 20.08; C 2.41 0.95 19.64", "C 10.43 6.44 19.83; C 9.89 6.40 18.41; S 8.18 5.78 18.21; C 7.26 6.79 19.41; C 7.16 6.16 20.79"], "atoms_of_the_face_that_they_are_bonded_to": "Hf 7.39 6.71 15.41; Hf 7.94 0.14 15.19; Hf 4.96 1.22 16.22"}, "notes_on_the_results": {"doubts": ["By r²SCAN+rVV10 this form wouldn't be taken up in 100 s at 100 Pa and then stay for a second, between 100 and 300 °C, so the layer may not form."]}, "run_times": ["search for a layer's packing with the learned potential PET-MAD and D3(BJ), 4 runs (120 to 165 atoms): 300 to 405 s each on 32 vCPUs (AMD EPYC).", "r²SCAN+rVV10 relaxation, with the learned potential PET-MAD choosing the steps, 3 runs (105 to 135 atoms): 19 to 77 s each on 16 vCPUs (AMD EPYC).", "r²SCAN+rVV10 single point, with a search for lower electronic states, 6 runs (105 to 150 atoms): 92 to 155 s each on 16 vCPUs (AMD EPYC).", "anneals by molecular dynamics, and relaxations with a learned potential, and not DFT, 3 runs (120 to 150 atoms): 115 to 126 s each on one shared H100.", "r²SCAN+rVV10 start of a relaxation, with the learned potential PET-MAD choosing the steps, 15 runs (120 to 150 atoms): 39 to 447 s each on 16 vCPUs (AMD EPYC, Intel Xeon).", "r²SCAN+rVV10 relaxation of a molecule in the DFT code, with the learned potential PET-MAD choosing the steps (15 atoms): 55 s on 8 vCPUs (Intel Xeon).", "r²SCAN+rVV10 single point of a molecule in the DFT code, with a search for lower electronic states (15 atoms): 37 s on 8 vCPUs (Intel Xeon).", "search for a layer's weakest molecule with the learned potential PET-MAD and D3(BJ) (150 atoms): 68 s on 16 vCPUs (AMD EPYC).", "rev-vdW-DF2 single point, with a search for lower electronic states, 4 runs (105 to 150 atoms): 43 to 260 s each on 16 vCPUs (AMD EPYC, Intel Xeon).", "optB88-vdW single point, with a search for lower electronic states, 4 runs (105 to 150 atoms): 46 to 179 s each on 16 vCPUs (AMD EPYC, Intel Xeon).", "HSE06-D3(BJ) single point, with a search for lower electronic states (105 atoms): 22 s on one H200.", "ωB97M-V single point, with a search for lower electronic states (105 atoms): 39 s on one H200.", "HSE06-D3(BJ) single point, with a search for lower electronic states, 3 runs (120 to 150 atoms): 23 s each on one H100.", "ωB97M-V single point, with a search for lower electronic states, 3 runs (120 to 150 atoms): 41 to 44 s each on one H100.", "rev-vdW-DF2 single point of a molecule in the DFT code, with a search for lower electronic states (15 atoms): 85 s on 8 vCPUs (Intel Xeon).", "optB88-vdW single point of a molecule in the DFT code, with a search for lower electronic states (15 atoms): 91 s on 8 vCPUs (Intel Xeon).", "HSE06-D3(BJ) single point of a molecule in the DFT code, with a search for lower electronic states (15 atoms): 113 s on 8 vCPUs (Intel Xeon).", "ωB97M-V single point of a molecule in the DFT code, with a search for lower electronic states (15 atoms): 210 s on 8 vCPUs (Intel Xeon)."]}